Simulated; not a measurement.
{"formula": "YHfAu6", "space_group": "Pmm2", "property": "optical response and colour of a metal", "method": {"name": "r²SCAN", "program": "dft", "known_error": "In our tests on 21 metals, its reflectance near 633 nm missed the measured one by 4 percentage points in the median, but by 19 to 28 in copper, TiN and AuAl₂, and in an earlier test by 38 in VN."}, "notes": ["The spectrum is that of independent particles, without local fields or spin–orbit coupling. The free electrons' damping isn't calculated, but taken as 0.1 eV. The transitions between bands are smeared by 0.1 eV, and their lifetimes, which would smooth peaks and dips, are left out.", "A reflectance is a flat surface's at normal incidence, and the colour is that of its mirror reflection in daylight. They and ε are means over polarisations. The film is free-standing and has that mean ε, and the sunlight is AM1.5G. The sphere is far smaller than the wavelength, and a value for a range is a mean over photon energy.", "r²SCAN puts the filled d bands of Au too high, so any transitions from them begin too low, in a true metal by some tenths of an eV.", "The lowest plasmon is taken as the first energy at which ε₁ rises through zero with an ε₂ under 2, or under 5 if that zero is sharp. The strongest peak of energy loss can lie far higher. Over 8 eV ε₁ often grazes zero, so the plasmon can be many eV wide, and another zero could have counted. Its energy hasn't been tested against measurement."], "structure": {"cell": {"a": 4.894, "b": 6.166, "c": 4.998}, "sites": [["Y", "1a", 0, 0, 0], ["Hf", "1d", 0.5, 0.5, 0.3158], ["Au", "1b", 0, 0.5, 0.0062], ["Au", "1c", 0.5, 0, 0.3346], ["Au", "2g", 0, 0.2664, 0.4971], ["Au", "2h", 0.5, 0.2584, 0.8225]], "relaxed_in": "r²SCAN", "starting_structure": "a calculated one from the Open Quantum Materials Database"}, "values": {"unscreened_plasma_energy_of_free_electrons_eV": 4.3, "least_unscreened_plasma_energy_over_polarisations_eV": 3.99, "polarisation_of_plasmon_and_onset": "along b", "lowest_plasmon_eV": 11.93, "interband_onset_eV": null, "reflectance_percent": {"450 nm": 44, "550 nm": 53, "633 nm": 53, "650 nm": 54}, "permittivity_at_633_nm": {"ε1": -0.15, "ε2": 14}, "interband_ε2": {"0.5 eV": 85, "0.75 eV": 53, "1 eV": 34, "1.25 eV": 25, "1.5 eV": 17, "2 eV": 14, "3 eV": 9.8, "5 eV": 9.4}, "plasmonic_quality_−ε1/ε2_at_633_nm": 0.01, "colour_CIELAB": {"L*": 78, "a*": -2, "b*": 8, "C*": 9}, "sunlight_absorbed_by_an_opaque_piece_percent": 40, "daylight_through_a_10_nm_film_percent": 30, "width_of_hyperbolic_range_eV": 0.0, "absorption_of_a_small_sphere_in_water_um2_per_um3": {"400 to 700 nm": 20, "700 to 1350 nm": 5.9}, "mean_interband_ε2_from_800_to_2500_nm": 39}, "ground_state": {"method": "r²SCAN", "program": "dft", "energy_above_hull_meV_per_atom": 1, "magnetic_order": "none"}, "notes_on_the_results": {"notes": ["The free electrons' plasma energy is 4.30 eV (4.0 along a, 4.8 along b and 4.0 along c). The plasmon is given for light polarised along b, where the crystal conducts best. That polarisation's ε₁ first rises through zero at 2.99 eV, but with an ε₂ of 6.8 that is too damped to count as a plasmon. The lowest zero that is sharp, or has little loss, is the plasmon at 11.93 eV.", "For light polarised along b, the ε₂ of the transitions between bands is already over 1 at 0.3 eV, the lowest energy that is looked at, so no onset is given. A clear window, in which it stays under 1 just above the plasmon, is looked for only where the plasmon lies under 5 eV.", "At 633 nm, by axis, ε is 4.7 + 12i along a, −10 + 9.6i along b and 4.9 + 20i along c. Depending on the polarisation, it reflects 41% along a, 69% along b and 51% along c, a contrast of 28 points.", "The absorption of a small sphere of it in water has no strong, clear peak between 0.5 and 5 eV, but rises to 47 μm² per μm³ by 5 eV. The sphere's plasmon needs ε₁ near −3.5 and a small ε₂.", "From 1.60 eV to 2.98 eV, ε₁ is negative for one polarisation and positive for another, and that is the widest of several such stretches. But to count as hyperbolic it has to be larger in size than ε₂ in both, and no such range is 0.05 eV wide. Within that stretch it comes nearest at 2.00 eV, where ε is 5.1 + 13i along a, −9.3 + 9.5i along b and 4.5 + 21i along c."]}, "run_times": {"this_property": ["r²SCAN single point with independent-particle optics (8 atoms, 392 k-points, 196-point k-mesh for the optics, 132 bands, k·p interpolation between the k-points): 1.9 min on 4 vCPUs (AMD EPYC)."]}}